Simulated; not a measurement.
{"formula": "Sc3Ga4", "space_group": "I4/mmm", "property": "orbital make-up of the electronic states", "method": {"name": "r²SCAN, with Löwdin's projections of the states", "program": "our DFT code", "known_error": "In our tests on 61 crystals, our DFT code and VASP agreed within 0.05 eV on a centre and 1 point on a share nine times in ten, but another choice of orbitals often changes a share by 10 to 60% of itself, and typically moves a centre by 0.1 eV, or by 0.3 for an early metal's d and 0.7 for a metal's p."}, "notes": ["Our DFT code projects the states on free atoms' orbitals, made orthogonal by Löwdin's method, and our own script averages over energy, so counts and shares are approximate.", "A shell's centre is the mean energy of the middle 80% of its filled states, over all its element's atoms, and its marks are the means around their 10% and 90% points. Its count includes its share of the bonds, so a formally empty shell has one too.", "Energies are from the Fermi level, and states are counted down to −17 eV. A shell may have gaps between its marks, so its centre is a mean and needn't be a level. Weight in a distant band can pull a mark far out, and the centre too.", "Densities of states are of both spins, and are converged to about 5%, except beside narrow peaks and in dips. Those at the Fermi level are averaged over about 0.1 eV, so beside a steep edge they take in its tail.", "The rest of the states lies in shells that aren't named, such as most elements' outer s, or in no orbital, as between the atoms. Most metals' empty p shells aren't projected on, so their neighbours' counts and shares take in part of that weight.", "The d shell of Sc is wide enough to take in part of the neighbours' states, so its weight in the filled states and at the Fermi level can be too high."], "values": {"filled_shells": {"Sc 3d": {"electrons_per_atom": 1.9, "centre_eV": -1.75, "lower_mark_eV": -5.5, "upper_mark_eV": -0.2}, "Ga 4s": {"electrons_per_atom": 1.1, "centre_eV": -6.58, "lower_mark_eV": -9.1, "upper_mark_eV": -3.0}, "Ga 4p": {"electrons_per_atom": 2.4, "centre_eV": -2.78, "lower_mark_eV": -7.0, "upper_mark_eV": -0.8}}, "states_at_the_fermi_level_per_eV_per_atom": 0.6, "mean_states_per_eV_per_atom_in_ranges_from_the_fermi_level": {"−1.5 to 0 eV": 0.53, "−0.3 to 0 eV": 0.59, "0 to 0.3 eV": 0.7, "0 to 1.5 eV": 0.59}, "shares_at_the_fermi_level_percent": {"Sc 3d": 69, "Ga 4p": 25, "Ga 4s": 2, "the rest": 4}, "states_at_the_fermi_level_per_eV_per_atom_of_its_element": {"Sc 3d": 0.96, "Ga 4s": 0.022, "Ga 4p": 0.26}}, "structure": {"cell": {"a": 6.638, "c": 6.059}, "sites": [["Sc", "2a", 0, 0, 0], ["Sc", "4d", 0, 0.5, 0.25], ["Ga", "8h", 0.3034, 0.3034, 0]], "relaxed_in": "r²SCAN", "starting_structure": "a calculated one from the Alexandria database"}, "ground_state": {"method": "r²SCAN", "program": "our DFT code", "energy_above_hull_meV_per_atom": 56, "magnetic_order": "none"}, "notes_on_the_results": {"notes": ["Within 1.5 eV of the Fermi level the density of states, per eV and atom and averaged over about 0.1 eV, is highest (0.78) at −1.30 eV. It stays above half of that from −2.78 to −0.88 eV, which reaches beyond those 1.5 eV. Within 1.5 eV of the Fermi level it is lowest (0.23) at −0.65 eV.", "The remaining notes are on the crystal's structure and ground state.", "Another structure of this formula, one from Alexandria in space group Immm, lies 27 meV per atom below the crystal."]}, "run_times": {"this_property": ["Our DFT code, r²SCAN single point with density of states (7 atoms, 8×8×8 k-mesh, 15×15×15 k-mesh for the density of states): 24 s on 16 vCPUs (Intel Xeon)."]}}